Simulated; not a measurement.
{"fragment": "chd", "formula": "C6H8", "covered_by": "H*, 12 in the cell, or 11.8 a nm²", "abbreviations": {"chd": "1,3-cyclohexadiene, C6H8"}, "face": "Ru(0001)", "about": "Part of a network of reactions for the thermal atomic layer deposition of Ru on itself. The slab was cut from the crystal at rev-vdW-DF2's lattice (a = 2.711, c = 4.276 Å), and is 6.4 Å thick, with its lowest 50% of atoms held. In rev-vdW-DF2's tests of this slab with Cl, CO and an adatom, a finer k-mesh than the energies' moved an energy of adsorption by up to 0.01 eV (0.5%), a wider cell (where the site was the same) by 0.01 eV (0.6%), and more held layers by 0.07 eV (3.3%), where the percentages are of those energies' mean size.", "method": "Plane-wave PAW DFT in our DFT code. rev-vdW-DF2 made the structures and vibrations, from starts that learned potentials proposed, and r²SCAN+rVV10, optB88-vdW and RPBE are single points on those structures. optB88-vdW is close kin to rev-vdW-DF2, so their agreement shows little. RPBE has no dispersion, so it binds large fragments too weakly, to the slab and to each other. A star marks what is adsorbed. Energies are electronic, with no zero-point energy unless they say so. PET-MAD ran with D3 dispersion. The slab is Ru64, with its lowest 32 atoms held, in a cell of 1.02 nm² by 25 Å, with a dipole correction. Its k-mesh is 2×2 shifted for structures and 3×3 shifted for energies, which are extrapolated from a Gaussian smearing of 0.2 eV. Each energy had a search for lower electronic states. rev-vdW-DF2's also tested for a magnet, and the other methods have spin only where it found one. In a bond or a structure the slab's atoms are marked (s) and the layer's (l), and z is from the slab's highest atom under the layer alone. Atoms count as bonded within 1.22 times the sum of their covalent radii plus 0.1 Å, and hollows of different stacking aren't told apart. Wavenumbers are with the slab held still, so by the reduced mass the stretch of a bond to one of its atoms is too low, by up to about half where that atom is much the lighter. The layer is held still too, so the stretch of a heavy atom's bond to one of its light atoms can be several times too low. The layer's copies are spectators, and whatever the equation names is added to them. Every structure has that same count, which stay whole on the slab but are arranged anew, and its energy is taken against the layer alone, as its own search arranged it, which needn't be the lowest way. What is added can squeeze the spectators into the rest of a small cell, which can cost more than on a wide face at this coverage. Only a metal atom that is added, bare or in a complex, may bond to spectators, and not if one of its ligands is their like. Any other bond to one counts as another species, and so as another step. Whether such a layer would form, or last at a process's temperature, isn't tested here.", "the_layer_alone_in_rev-vdW-DF2": {"copies_by_their_bonds": {"H to 3 Ru": 12}}, "known_errors": ["Against 9 binding energies of H, O and small molecules on Ru, Rh and Ir, derived from measurements, the mean absolute error was 0.33 eV (29% of the mean size) in rev-vdW-DF2, 0.49 (43%) in r²SCAN+rVV10, 0.33 (29%) in optB88-vdW and 0.29 (25%) in RPBE. In rev-vdW-DF2, all of them were too strong. RPBE's error is mostly that of NH₃ and two alkanes, which it binds too weakly or not at all. In rev-vdW-DF2, 7 differences between them of over 0.2 eV (0.61 on average) were 25% off, and 100% had the right sign. So rev-vdW-DF2 missed our pass mark (0.2 eV and 25%, with differences under 50% off and 85% right in sign). Trends between faces are barely tested. No measured case had a halogen, a precursor or a large ligand, or was on Mo or a compound.", "That check is of clean faces. Among spectators only two values were checked, water's binding among O on Ru and CO's barrier to burning among O on Rh (with 0.44 of a layer, against the measured 0.5), and the mean absolute error was 0.18 eV (20% of the mean size) in rev-vdW-DF2, 0.33 (37%) in r²SCAN+rVV10, 0.18 (21%) in optB88-vdW and 0.27 (30%) in RPBE. These are too few for a pass.", "A lower arrangement may exist. A fragment that is no step's reactant has seldom had such a start.", "Of 161 random states and tops on covered faces, a search twice as long from another seed found one lower by over 0.1 eV for 29 (18%), by 1.12 eV at most, and only a higher one for 25. It found one for 1 of the 2 that had none.", "In 14 random cases with no spin in the narrower cells, VASP's r²SCAN+rVV10 gave the saddles' heights over their two ends within 0.008 eV of this program's on average (1.0% of their mean size), and 0.04 eV at worst."], "search": "The learned potential PET-MAD relaxed 72 starts, and then 32 changes to the lowest. Some were set aside, as it broke up (5 starts); it bonded to a spectator (1 start). Another learned potential relaxed the lowest again. DFT relaxed 3 of the proposed structures.", "reaction": "chd(g) → chd*", "its_energy_eV": {"covered": {"rev-vdW-DF2": -1.74, "r²SCAN+rVV10": -2.04, "optB88-vdW": -1.62, "RPBE": 0.07, "range": "2.11 eV, 154% of their mean size (0.42 eV without RPBE)", "signs": "differ, but only by RPBE's"}, "clean": {"rev-vdW-DF2": -2.48, "r²SCAN+rVV10": -2.89, "optB88-vdW": -2.29, "RPBE": -0.72}}, "rise_from_the_clean_face_eV": {"rev-vdW-DF2": 0.73, "r²SCAN+rVV10": 0.85, "optB88-vdW": 0.67, "RPBE": 0.79, "range": "0.18 eV, 24% of their mean size (0.18 eV without RPBE)", "signs": "agree"}, "in_rev-vdW-DF2": {"bonded": "C to 1 Ru (×4)", "bonded_on_the_clean_face": "C to 1 Ru (×3); C to 2 Ru; H to 1 Ru", "bonds_to_the_slab_Å": {"C1–Ru(s)": [2.19], "C3–Ru(s)": [2.44], "C5–Ru(s)": [2.22], "C13–Ru(s)": [2.21]}, "own_bonds_Å": {"C1–C3": 1.44, "C3–C5": 1.43, "C5–C7": 1.52, "C7–C10": 1.53, "C1–C13": 1.48, "C10–C13": 1.53}, "bader_charge_e": -0.29, "bader_charges_e": {"C1": -0.11, "C3": -0.12, "C5": -0.12, "C7": 0.04, "C10": 0.05, "C13": -0.12}, "work_function_eV": {"the_layer_alone": 5.26, "with_it": 4.43}, "wavenumbers_cm-1": "107 109 134 183 225 271 354 405 507 529 588 730 772 822 828 852 890 924 933 980 1020 1059 1075 1124 1147 1186 1238 1282 1298 1332 1357 1384 1410 1426 2747 2871 2916 2944 2965 2968 3005 3007", "to_the_nearest_spectators_Å": ["H8–H(l) 2.04", "H8–H(l) 2.30", "H14–H(l) 2.34"], "structure_Å": "C1 0.00 0.00 2.11; H2 0.74 -0.61 2.65; C3 0.21 1.43 2.10; H4 1.23 1.80 2.28; C5 -0.88 2.35 2.22; H6 -0.59 3.38 2.44; C7 -2.18 1.89 2.85; H8 -3.05 2.19 2.22; H9 -2.33 2.46 3.79; C10 -2.25 0.39 3.12; H11 -1.84 0.19 4.13; H12 -3.30 0.05 3.13; C13 -1.42 -0.42 2.14; H14 -1.50 -1.50 2.36; Ru(s) 0.55 -0.18 0.00; Ru(s) -0.77 2.18 0.00; Ru(s) -2.07 -0.21 0.03; H(l) -3.45 3.78 1.00; H(l) -4.83 1.35 1.03; H(l) -2.14 -3.32 1.04"}, "run_times": ["a search for a fragment's layers with the learned potential PET-MAD (88 atoms): 776 s on 16 vCPUs (AMD EPYC).", "anneals by molecular dynamics, and relaxations with a learned potential, and not DFT (76 atoms): 118 s on one shared H100.", "relaxations with a learned potential, and not DFT, 2 runs (76 to 90 atoms): 1 to 3 s each on one shared H100.", "rev-vdW-DF2 relaxation of a slab in our DFT code, 7 runs (76 to 90 atoms): 24 to 1,229 s each on 16 vCPUs (AMD EPYC, Intel Xeon).", "rev-vdW-DF2 single point on a slab in our DFT code, with a search for lower electronic states, 4 runs (76 to 90 atoms): 15 to 348 s each on 16 vCPUs (AMD EPYC).", "a search for a fragment's poses with the learned potential PET-MAD (78 atoms): 195 s on 16 vCPUs (AMD EPYC).", "a search for a fragment's poses among spectators with the learned potential PET-MAD (90 atoms): 325 s on 16 vCPUs (AMD EPYC).", "r²SCAN+rVV10 single point on a slab in our DFT code, with a search for lower electronic states, 2 runs (76 to 90 atoms): 146 to 206 s each on 16 vCPUs (AMD EPYC).", "optB88-vdW single point on a slab in our DFT code, with a search for lower electronic states, 2 runs (76 to 90 atoms): 32 to 119 s each on 16 vCPUs (AMD EPYC, Intel Xeon).", "RPBE single point on a slab in our DFT code, with a search for lower electronic states, 2 runs (76 to 90 atoms): 27 to 79 s each on 16 vCPUs (AMD EPYC, Intel Xeon).", "rev-vdW-DF2 force constants of an adsorbate by finite differences in our DFT code, 3 runs (90 atoms): 617 to 1,297 s each on 16 vCPUs (AMD EPYC, Intel Xeon)."]}